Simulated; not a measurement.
{"material": "Two layers of CdI₂-type PbBr₂, antiparallel", "series": ["One layer on CdI₂-type PbBr₂, antiparallel, on a common lattice: the upper layer changes", "CdI₂-type PbBr₂ on one layer, antiparallel, on a common lattice: the lower layer changes", "Bilayers of one compound, octahedral (T), in which one layer is the mirror image of the other: the compound changes"], "method": "Plane-wave PAW DFT in VASP, with static nuclei and a dipole correction, for a free-standing stack. It's relaxed in r²SCAN+rVV10 at 380 eV and 9×9 k-points, and again in each of rev-vdW-DF2, optB86b-vdW and LDA, on that method's own lattice. The lattice is the lone layer's. HSE06-D3(BJ) gives single points on the r²SCAN+rVV10 structures, at 350 eV and 6×6 k-points. Levels are generalised Kohn–Sham ones, on the mesh and the lines of symmetry, or for HSE06 on its mesh and at the main method's edges and valleys. Spin–orbit coupling is left out unless it's named, and starts with spin were tried in r²SCAN+rVV10. Each layer's type of structure is assumed, and it may never have been made in that form. The whole upper layer is shifted along the cell's long diagonal, and at each shift only its mean place in the plane is held. Each stacking keeps its symmetry, which in the hollows is threefold. Barriers and stresses are read from a Fourier series through those energies and slopes. Real bilayers switch by moving their walls, so the barrier gives no coercive field. The FFT grids are set by hand, so that compared runs share them, and VASP warns wherever one is under its accurate size.", "definitions": "In the eclipsed stacking the facing anions lie over each other, and the hollow ones are a third and two thirds of the cell's long diagonal from it. A stacking's letters are its planes' sites from the bottom, with capitals for the anions and a space between layers. Two layers are parallel if the sites run the same way from the first plane of each to its second. The binding energy is against the layers alone on the same lattice, per area of one interface, and a spacing is between the facing planes of atoms. The potential's step is the electrostatic potential in the vacuum above less that below, and so is positive where the dipole points up. An electron's vacuum level is that much higher below than above. The polarisation is the dipole per area, which is ε₀ times the step. The moved electrons are those that cross the middle of a gap as the layers are put together.", "known_errors": ["Against measurements, r²SCAN+rVV10's mean absolute error, as a share of their mean, is 16% for the steps of BN's and four dichalcogenides' parallel stacks of 2 to 6 layers (chiefly Wang et al., arXiv:2108.07659, and Cao et al., arXiv:2407.20303; 14 values, mostly too low; 18% in changes between like cases, with 13 of 16 the right way; mark met); 2.8% for a BN bilayer's steps up to 1.7 GPa (arXiv:2609.30491; 5 values, mostly too high; 13% in changes between like cases, with 10 of 10 the right way; mark met); 6% for the splittings at K between the layers of WSe₂ (2 values; 36% in changes between like cases, with 1 of 1 the right way; mark met); 7% for bilayers' shear modes (10 values, mostly too low; 29% in changes between like cases, with 4 of 4 the right way; mark met); 6% for their breathing modes (7 values, mostly too low; 48% in changes between like cases, with 5 of 5 the right way; mark met); 51% for a shear wall's width in WS₂ (Weston et al., arXiv:1911.12664, who don't define it; 1 value, too high; mark missed); 0.3% for hexagonal layers' lattice constants, against their bulk crystals' (11 values, mostly too high; 2.2% in changes between like cases, with 53 of 53 the right way; mark met); 1.6% for the distances between layers' middles, against their bulk crystals' (13 values, mostly too high; 3.4% in changes between like cases, with 67 of 67 the right way; mark met). The marks are our own, and were set beforehand.", "Barriers and binding energies weren't checked against measurements. In an early sample of these bilayers, the bridge's energy differs from the RPA's by 6% (40 cases, and 30% at worst) in r²SCAN+rVV10, and by 77% (40 cases, mostly above, and 124% at worst) in HSE06-D3(BJ). Neither the RPA nor HSE06-D3(BJ) has its own spacings, on which that energy depends steeply.", "The LDA has no long-range dispersion. Its binding energies in an early sample of bilayers differ from r²SCAN+rVV10's by 34% (144 cases, mostly below, and 50% at worst).", "In an early sample, Quantum ESPRESSO differs from VASP by 7% (47 cases, mostly below, and at worst −9.9 against +1.9 mV) in the step, and 11% (56 cases, mostly below, and 18% at worst) in the bridge's energy. Each such percentage is the sum of the differences' sizes over the sum of the values'. A later case can differ by more than the sample's worst.", "A Janus layer's own step differs between the codes through Quantum ESPRESSO's potentials, which were made for PBE. In one MoSSe layer its step is 11% under VASP's with PseudoDojo's and 5% over with SG15's, while harder potentials move VASP's by under 2%.", "Band edges and gaps weren't checked against measurements. These methods' gaps, HSE06's included, are usually under a free layer's quasiparticle gap."], "layers_from_the_bottom": [{"layer": "CdI₂-type PbBr₂", "structure": "octahedral (T)", "r²SCAN+rVV10": {"own_lattice_constant_A": 4.375, "strain_percent": 0.0, "size_of_its_own_step_V": 0.0}}], "symmetry": "The two hollow stackings are each other's mirror images, with the same energy and opposite dipoles. So only the first is listed, and the bridge and the eclipsed stacking have no vertical dipole.", "lattice_constant_A": {"r²SCAN+rVV10": 4.375, "rev-vdW-DF2": 4.374, "optB86b-vdW": 4.352, "LDA": 4.282}, "binding_energy_in_the_lower_hollow_meV_per_A2": {"r²SCAN+rVV10": 10.26, "LDA": 7.85}, "stackings": {"first hollow": {"sites": "AbC AcB", "spacing_A": {"r²SCAN+rVV10": 2.984, "rev-vdW-DF2": 2.954, "optB86b-vdW": 2.952, "LDA": 2.765}, "potential's_step_mV": {"r²SCAN+rVV10": -34.7, "rev-vdW-DF2": -24.2, "optB86b-vdW": -22.9, "LDA": -33.0, "HSE06-D3(BJ)": -34.3}, "upward_force_left_on_the_upper_layer_eV_per_A_per_cell": {"HSE06-D3(BJ)": -0.045}, "electrons_moved_up_1e12_per_cm2": {"r²SCAN+rVV10": [0.73]}, "rise_of_the_mean_potential_at_the_atoms_between_the_layers_mV": {"r²SCAN+rVV10": -36.0, "rev-vdW-DF2": -26.7, "rev-vdW-DF2 with spin–orbit coupling": -24.6, "optB86b-vdW": -25.1, "LDA": -36.9, "HSE06": -34.9}, "shear_mode_of_rigid_layers_per_cm": {"r²SCAN+rVV10": 13.2, "rev-vdW-DF2": 13.0, "optB86b-vdW": 13.2, "LDA": 14.8}, "breathing_mode_of_rigid_layers_per_cm": {"r²SCAN+rVV10": 22.1, "rev-vdW-DF2": 21.9, "optB86b-vdW": 22.3, "LDA": 24.6}, "gap_eV": {"r²SCAN+rVV10": 3.117, "rev-vdW-DF2": 2.663, "rev-vdW-DF2 with spin–orbit coupling": 2.246, "optB86b-vdW": 2.714, "LDA": 2.459, "HSE06": 3.591}, "valence_and_conduction_edges_against_the_vacuum_above_eV": {"r²SCAN+rVV10": [-7.253, -4.136], "rev-vdW-DF2": [-7.126, -4.463], "rev-vdW-DF2 with spin–orbit coupling": [-7.074, -4.829], "optB86b-vdW": [-7.075, -4.361], "LDA": [-6.967, -4.508], "HSE06": [-7.599, -4.008]}, "their_places": {"r²SCAN+rVV10": ["K, with 3% and 97% on the layers from the bottom", "Γ, with 66% and 34% on the layers from the bottom"], "rev-vdW-DF2 with spin–orbit coupling": ["0.54 of the way from Γ to K, with 41% and 59% on the layers from the bottom", "Γ, with 63% and 37% on the layers from the bottom"], "HSE06": ["K, with 3% and 97% on the layers from the bottom", "Γ, with 64% and 36% on the layers from the bottom"]}}, "bridge": {"sites": "midway between the hollows", "energy_over_the_first_hollow_meV_per_cell": {"r²SCAN+rVV10": 20.46, "LDA": 21.75, "HSE06-D3(BJ)": 26.4}, "spacing_A": {"r²SCAN+rVV10": 3.16, "LDA": 2.972}, "upward_force_left_on_the_upper_layer_eV_per_A_per_cell": {"HSE06-D3(BJ)": -0.044}}, "eclipsed": {"sites": "AbC CbA", "energy_over_the_first_hollow_meV_per_cell": {"r²SCAN+rVV10": 78.11, "LDA": 70.4, "HSE06-D3(BJ)": 109.62}, "spacing_A": {"r²SCAN+rVV10": 3.855, "rev-vdW-DF2": 3.793, "optB86b-vdW": 3.774, "LDA": 3.651}, "upward_force_left_on_the_upper_layer_eV_per_A_per_cell": {"HSE06-D3(BJ)": -0.041}}}, "sliding_between_the_hollows": {"change_in_the_step_from_the_first_to_the_second_mV": {"r²SCAN+rVV10": 69.3, "rev-vdW-DF2": 48.5, "optB86b-vdW": 45.7, "LDA": 66.1, "HSE06-D3(BJ)": 68.7}, "half_the_change_in_polarisation_pC_per_m": {"r²SCAN+rVV10": 0.307, "rev-vdW-DF2": 0.215, "optB86b-vdW": 0.202, "LDA": 0.293, "HSE06-D3(BJ)": 0.304}, "methods_agree_on_that_change's_sign": "yes", "barrier_from_the_lower_hollow_meV_per_cell": {"r²SCAN+rVV10": 20.46, "LDA": 21.75}, "barrier_from_the_lower_hollow_meV_per_A2": {"r²SCAN+rVV10": 1.234, "LDA": 1.37}, "largest_shear_stress_out_of_the_lower_hollow_MPa": {"r²SCAN+rVV10": 253.0, "LDA": 293.0}}, "lone_wall_between_opposite_domains": {"model": "These are worked out from each method's sliding curve and the layer's stiffness, by the continuum Frenkel–Kontorova model of two flat sheets that share the strain, and not from a cell with a wall in it. A shear wall runs along the slip, and a tensile one across it. The width is the slip over its steepest gradient.", "layer's_C11_and_C12_N_per_m": {"r²SCAN+rVV10": [15.8, 3.8], "rev-vdW-DF2": [15.7, 4.1], "optB86b-vdW": [15.6, 4.3], "LDA": [15.6, 4.2]}, "shear_wall's_energy_eV_per_nm": {"r²SCAN+rVV10": 0.371, "rev-vdW-DF2": 0.361, "optB86b-vdW": 0.363, "LDA": 0.376}, "shear_wall's_width_nm": {"r²SCAN+rVV10": 2.2, "rev-vdW-DF2": 2.17, "optB86b-vdW": 2.09, "LDA": 1.99}, "tensile_wall's_energy_eV_per_nm": {"r²SCAN+rVV10": 0.601, "rev-vdW-DF2": 0.594, "optB86b-vdW": 0.602, "LDA": 0.623}, "tensile_wall's_width_nm": {"r²SCAN+rVV10": 3.58, "rev-vdW-DF2": 3.57, "optB86b-vdW": 3.46, "LDA": 3.3}}, "r²SCAN+rVV10_along_the_long_diagonal": {"shift_from_the_eclipsed_stacking_A": [0.0, 1.263, 2.526, 3.157, 3.789], "energy_meV_per_cell": [78.11, 55.08, 0.0, 12.3, 20.46], "spacing_A": [3.855, 3.538, 2.984, 3.087, 3.16], "potential's_step_mV": [0.0, -4.9, -34.7, -22.0, 0.0]}, "r²SCAN+rVV10_structure_in_the_first_hollow": {"cell_A": [[3.7889, -2.1875, 0.0], [3.7889, 2.1875, 0.0], [0.0, 0.0, 24.0]], "fractional_positions": {"Br": "0.0000 0.0000 0.2966; 0.6667 0.6667 0.4378; 0.0000 0.0000 0.5622; 0.3333 0.3333 0.7034", "Pb": "0.3333 0.3333 0.3673; 0.6667 0.6667 0.6327"}}, "run_times": ["r²SCAN+rVV10 relaxation in VASP, 7 runs (3 to 6 atoms): 58 to 229 s each on 8 vCPUs (AMD EPYC, Intel Xeon).", "r²SCAN+rVV10 relaxation in VASP, 4 runs (6 atoms): 346 to 595 s each on 16 vCPUs (AMD EPYC).", "r²SCAN+rVV10 single point and bands in VASP (6 atoms): 186 s on 16 vCPUs (Intel Xeon).", "r²SCAN+rVV10 single points in VASP (6 atoms): 715 s on 8 vCPUs (AMD EPYC).", "rev-vdW-DF2 relaxation in VASP, 9 runs (3 to 6 atoms): 43 to 438 s each on 8 vCPUs (AMD EPYC, Intel Xeon).", "rev-vdW-DF2 single point and bands in VASP (6 atoms): 178 s on 8 vCPUs (Intel Xeon).", "rev-vdW-DF2 single point and bands with spin–orbit coupling in VASP (6 atoms): 620 s on 16 vCPUs (AMD EPYC).", "rev-vdW-DF2 single points in VASP (6 atoms): 199 s on 8 vCPUs (AMD EPYC).", "optB86b-vdW relaxation in VASP, 9 runs (3 to 6 atoms): 56 to 415 s each on 8 vCPUs (AMD EPYC, Intel Xeon).", "optB86b-vdW single point and bands in VASP (6 atoms): 72 s on 8 vCPUs (AMD EPYC).", "optB86b-vdW single points in VASP (6 atoms): 309 s on 8 vCPUs (AMD EPYC).", "LDA relaxation in VASP, 9 runs (3 to 6 atoms): 16 to 420 s each on 8 vCPUs (AMD EPYC, Intel Xeon).", "LDA single point and bands in VASP (6 atoms): 90 s on 8 vCPUs (AMD EPYC).", "LDA single points in VASP (6 atoms): 133 s on 8 vCPUs (Intel Xeon).", "HSE06-D3(BJ) single point in VASP, 3 runs (6 atoms): 382 to 662 s each on 32 vCPUs (AMD EPYC).", "r²SCAN+rVV10 single points with spin in VASP (6 atoms): 521 s on 8 vCPUs (AMD EPYC).", "r²SCAN+rVV10 single points of the layers, together and alone, in VASP (6 atoms): 202 s on 8 vCPUs (AMD EPYC)."]}